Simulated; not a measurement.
{"formula": "Tl3AsSe3", "space_group": "R3m", "property": "the gap and the moments in HISS, a hybrid with two range separations", "method": {"name": "a middle-range hybrid, starting from the crystal as relaxed in r²SCAN+rVV10", "program": "dft", "run_in": "HISS", "in_general": "HISS has exact exchange only at middle range (Lucero et al., 2012). Spin–orbit coupling and zero-point motion are left out. Allowing for those, in our tests it usually beat HSE06 in main-group semiconductors above 1.5 eV (tetrahedral ones mostly within 0.3), copper and silver halides, and wide-gap ionic crystals, though there it stays too narrow. Narrower gaps were too wide, and transition-metal oxides' by up to 3 eV. The DFT code gives the levels and the moments, and our own scripts find the band edges among them.", "caveats": ["Spin–orbit coupling, which is left out, may narrow this gap. In our tests on 202 insulators with thallium, pooled over methods from PBE and r²SCAN to hybrids and G₀W₀, it took 0.15 eV off the gap in the median, and up to 1.0.", "The authors of HISS fitted its three parameters partly to the band gaps of a small set of solids, and this crystal may have been among them."]}, "notes": ["The DFT code calculated the crystal as relaxed in r²SCAN+rVV10, with no atom moved, in HISS, which has exact exchange only at middle range, on PBE: at most 36%, where two electrons are 0.8 Å apart, and none where they meet or are far apart."], "values": {"band_gap_by_HISS_in_eV": 1.14, "excess_of_the_least_direct_gap_over_the_band_gap_by_HISS_in_eV": 0}, "structure": {"cell": {"a": 9.901, "c": 7.114}, "sites": [["Tl", "9b", 0.1288, 0.8712, 0], ["As", "3a", 0, 0, 0.5906], ["Se", "9b", 0.1257, 0.8743, 0.4428]], "relaxed_in": "r²SCAN+rVV10", "starting_structure": "a calculated one from the Materials Project"}, "notes_on_the_results": {"notes": ["Band gap (HISS): 1.14 eV, direct, at the zone-boundary point k = (0, 1, 0.5). Spin–orbit coupling, which is left out, may narrow this gap. In our tests on 202 insulators with thallium, pooled over methods from PBE and r²SCAN to hybrids and G₀W₀, it took 0.15 eV off the gap in the median, and up to 1.0. r²SCAN+rVV10's own gap is 0.74 eV, and direct. Here k is in the reciprocal axes of the conventional cell."]}, "run_times": {"this_calculation": ["HISS single point with band energies (7 atoms, 100 k-points, bands at 2 k-points): 6.5 min on 16 vCPUs (AMD EPYC)."]}}